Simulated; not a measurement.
{"formula": "Y3RuPt2InSn2", "space_group": "Amm2", "property": "electric field gradients and quadrupole couplings", "method": {"name": "r²SCAN", "program": "dft", "known_error": "These runs use's own PAW data, which differ from the ground state's."}, "notes": ["The gradients are for atoms at rest. Vzz is the tensor's principal value of largest size. A coupling is the size of eQVzz/h, for the isotope's tabulated quadrupole moment Q (Stone, IAEA, INDC(NDS)-0833, 2021). A site's number counts its element's sites in the structure's order.", "Spin–orbit coupling is left out, which can move the gradients at and beside Pt, In and Sn. In our tests it moved some heavy elements' by next to nothing, and Bi's in Bi₂Se₃ by over half.", "At Y1, Y2, Ru, In and Sn, a coarser mesh of k-points may change the gradient by up to a quarter, or by 0.04 × 10²¹ V/m² where it is small.", "We haven't compared a gradient at Pt with measurement, so the known error doesn't cover it."], "values": {"sites": {"Y1": {"Vzz_1e21_V_per_m2": 1.48, "asymmetry": 0.43}, "Y2": {"Vzz_1e21_V_per_m2": 2.07, "asymmetry": 0.24}, "Ru": {"Vzz_1e21_V_per_m2": 10.5, "asymmetry": 0.09, "isotope": "101Ru", "quadrupole_coupling_size_MHz": 117, "highest_NQR_line_MHz": 35.1}, "Pt": {"Vzz_1e21_V_per_m2": 41.9, "asymmetry": 0.06, "Vzz_axis": "along a"}, "In": {"Vzz_1e21_V_per_m2": 4.62, "asymmetry": 0.28, "isotope": "115In", "quadrupole_coupling_size_MHz": 86.3, "highest_NQR_line_MHz": 14.3}, "Sn": {"Vzz_1e21_V_per_m2": 1.07, "asymmetry": 0.21}}}, "structure": {"cell": {"a": 3.802, "b": 13.245, "c": 7.655}, "sites": [["Y", "2a", 0, 0, 0], ["Y", "4d", 0, 0.2013, 0.3926], ["Ru", "2a", 0, 0, 0.6045], ["Pt", "4e", 0.5, 0.1672, 0.0942], ["In", "2b", 0.5, 0, 0.3352], ["Sn", "4e", 0.5, 0.1293, 0.7241]], "relaxed_in": "r²SCAN", "starting_structure": "a calculated one from the Open Quantum Materials Database"}, "ground_state": {"method": "r²SCAN", "program": "dft", "energy_above_hull_meV_per_atom": 0, "magnetic_order": "none"}, "notes_on_the_results": {"notes": ["By Löwdin's projections in the DFT code, Pt's d orbitals hold 9.05 electrons, and dxy + dx²−y² − (dxz + dyz)/2 − dz² is −0.03, with z along the axis of Vzz. These counts move charge from anions to cations, so they compare only between sites with like neighbours, and to about 0.03 electron. A positive imbalance makes Vzz more positive, but uneven p orbitals, which aren't counted, often outweigh it.", "The gradient at Pt is what is left of large parts that cancel."]}, "run_times": {"this_property": ["r²SCAN single point with electric field gradients (9 atoms, 2,048 k-points): 4.0 min on 4 vCPUs (Intel Xeon).", "r²SCAN single point with electric field gradients on a coarser k-mesh as a check (9 atoms, 1,056 k-points): 1.7 min on 4 vCPUs (Intel Xeon).", "r²SCAN single point (9 atoms, 480 k-points): 53 s on 4 vCPUs (AMD EPYC).", "Together these used 26 vCPU-minutes."]}}